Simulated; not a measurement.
{"formula": "La2CuSi", "space_group": "Amm2", "property": "orbital make-up of the electronic states", "method": {"name": "r²SCAN, with Löwdin's projections of the states", "program": "our DFT code", "known_error": "In our tests on 61 crystals, our DFT code and VASP agreed within 0.05 eV on a centre and 1 point on a share nine times in ten, but another choice of orbitals often changes a share by 10 to 60% of itself, and typically moves a centre by 0.1 eV, or by 0.3 for an early metal's d and 0.7 for a metal's p."}, "notes": ["Our DFT code projects the states on free atoms' orbitals, made orthogonal by Löwdin's method, and our own script averages over energy, so counts and shares are approximate.", "A shell's centre is the mean energy of the middle 80% of its filled states, over all its element's atoms, and its marks are the means around their 10% and 90% points. Its count includes its share of the bonds, so a formally empty shell has one too.", "Energies are from the Fermi level, and states are counted down to −12 eV, or −17 for La 5d and Si 3p. A shell may have gaps between its marks, so its centre is a mean and needn't be a level. Weight in a distant band can pull a mark far out, and the centre too.", "Densities of states are of both spins, and are converged to about 5%, except beside narrow peaks and in dips. Those at the Fermi level are averaged over about 0.1 eV, so beside a steep edge they take in its tail.", "The rest of the states lies in shells that aren't named, such as most elements' outer s, or in no orbital, as between the atoms. Most metals' empty p shells aren't projected on, so their neighbours' counts and shares take in part of that weight.", "The d shell of La is wide enough to take in part of the neighbours' states, so its weight in the filled states and at the Fermi level can be too high.", "The f shell of La is empty in the free atom, so its count is mixed in from other states, and its weight in the filled states and at the Fermi level depends much on the projection."], "caution": "The crystal's structure or ground state is in some doubt; see the notes after the results.", "structure": {"cell": {"a": 4.224, "b": 4.313, "c": 11.311}, "sites": [["La", "2a", 0, 0, 0], ["La", "2b", 0.5, 0, 0.2852], ["Cu", "2a", 0, 0, 0.6959], ["Si", "2b", 0.5, 0, 0.58]], "relaxed_in": "r²SCAN", "starting_structure": "a calculated one from the Alexandria database"}, "values": {"filled_shells": {"La 5d": {"electrons_per_atom": 2.2, "centre_eV": -1.66, "lower_mark_eV": -5.2, "upper_mark_eV": -0.3}, "La 4f": {"electrons_per_atom": 0.1, "centre_eV": -1.3, "lower_mark_eV": -3.9, "upper_mark_eV": -0.2}, "Cu 3d": {"electrons_per_atom": 9.7, "centre_eV": -3.25, "lower_mark_eV": -3.6, "upper_mark_eV": -2.6}, "Si 3p": {"electrons_per_atom": 3.1, "centre_eV": -1.97, "lower_mark_eV": -4.0, "upper_mark_eV": -0.6}}, "states_at_the_fermi_level_per_eV_per_atom": 0.67, "mean_states_per_eV_per_atom_in_ranges_from_the_fermi_level": {"−1.5 to 0 eV": 0.86, "−0.3 to 0 eV": 0.72, "0 to 0.3 eV": 0.94, "0 to 1.5 eV": 0.88}, "shares_at_the_fermi_level_percent": {"La 5d": 65, "Si 3p": 10, "La 4f": 5, "Cu 3d": 3, "the rest": 16}, "states_at_the_fermi_level_per_eV_per_atom_of_its_element": {"La 5d": 0.88, "La 4f": 0.072, "Cu 3d": 0.082, "Si 3p": 0.26}}, "ground_state": {"method": "r²SCAN", "program": "our DFT code", "energy_above_hull_meV_per_atom": 38, "magnetic_order": "ferromagnetic"}, "notes_on_the_results": {"notes": ["Within 1.5 eV of the Fermi level the density of states, per eV and atom and averaged over about 0.1 eV, is highest (1.19) at −1.20 eV. Within 1.5 eV of the Fermi level it is lowest (0.38) at the lower end of that range.", "The remaining notes are on the crystal's structure and ground state.", "DFT often gives a metal weak moments that the real one lacks, so this one's may not be real."]}, "run_times": {"this_property": ["Our DFT code, r²SCAN single point with density of states (4 atoms, 9×9×9 k-mesh, 16×16×16 k-mesh for the density of states, spin-polarised): 54 s on 16 vCPUs (AMD EPYC)."]}}